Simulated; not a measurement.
{"formula": "C4H5CdN3O6", "space_group": "P2_1/c", "property": "refractive index and optical absorption", "method": {"name": "r²SCAN+rVV10 by independent particles, moved to HSE06's gap, without excitons, local fields, phonons or spin–orbit coupling", "program": "dft", "known_error": "In our tests on 54 crystals with direct gaps over 1.2 eV, it missed the refractive index measured below the gap by 3% on average, while Abbe numbers were about a quarter too high, and absorption near the edge was often only half the measured."}, "notes": ["Local fields would lower the index and the absorption most for light polarised perpendicular to its layers. In our tests on four layered semiconductors, that index less the one within the layers was 0.2 to 0.6 too high, so a large birefringence may be half the real one, and a small one many times too small or of the wrong sign.", "Coordinates of k are in the reciprocal axes of the conventional cell.", "The remaining notes are on the crystal's structure and ground state.", "The gap in r²SCAN+rVV10 is typically 20 to 30% too narrow, by our tests."], "structure": {"cell": {"a": 7.395, "b": 9.946, "c": 10.518, "beta": 93.24}, "sites": [["Cd", "4e", 0.198, 0.0918, 0.321], ["C", "4e", 0.114, 0.1812, 0.0343], ["C", "4e", 0.2126, 0.0502, 0.0302], ["C", "4e", 0.3607, 0.6203, 0.5964], ["C", "4e", 0.4648, 0.7217, 0.6757], ["O", "4e", 0.0697, 0.2376, 0.9313], ["O", "4e", 0.0781, 0.0175, 0.6865], ["O", "4e", 0.0842, 0.2219, 0.1451], ["O", "4e", 0.2505, 0.5573, 0.9803], ["O", "4e", 0.4734, 0.7061, 0.7927], ["O", "4e", 0.4627, 0.1873, 0.389], ["N", "4e", 0.2534, 0.5141, 0.425], ["N", "4e", 0.2766, 0.5123, 0.6374], ["N", "4e", 0.3467, 0.6215, 0.4687], ["H", "4e", 0.065, 0.1158, 0.6702], ["H", "4e", 0.1469, 0.4908, 0.2691], ["H", "4e", 0.1942, 0.5357, 0.0605], ["H", "4e", 0.3714, 0.5902, 1.0042], ["H", "4e", 0.3987, 0.6902, 0.4057]], "relaxed_in": "r²SCAN+rVV10", "starting_structure": "a measured one from the Crystallography Open Database"}, "values": {"refractive_index_at_long_wavelengths": 1.67, "electronic_permittivity": 2.8, "refractive_index_at_589_nm": 1.7, "refractive_index_at_589_nm_by_polarisation": {"along a": 1.57, "along b": 1.7, "perpendicular to the ab plane": 1.82}, "birefringence_at_long_wavelengths": 0.227, "birefringence_at_589_nm": 0.244, "abbe_number": 38, "onset_of_direct_absorption_at_1_per_μm_eV": 5.33, "onset_above_band_gap_eV": 0.09, "onset_of_direct_absorption_at_10_per_μm_eV": 5.83, "direct_absorption_at_589_nm_per_μm": 0, "efficiency_of_an_ideal_solar_cell_0.5_μm_thick_by_direct_absorption_percent": 0.0}, "ground_state": {"method": "r²SCAN+rVV10", "program": "dft", "energy_above_hull_meV_per_atom": 127, "magnetic_order": "none"}, "notes_on_the_results": {"notes": ["Every transition is moved up by 1.26 eV, which makes the least direct gap 5.25 eV, as in HSE06. That is also its band gap.", "The transition across r²SCAN+rVV10's least direct gap, at a point near k = (0.29, 0.06, −0.06), is forbidden or nearly so: its Kane energy 2|p|²/m is under 0.01 eV. The first transition at that point whose mean Kane energy is 1 eV or more lies 0.89 eV higher.", "Some polarisation reaches 1 per μm at 5.29 eV, and at 5.46 eV all of them do, a spread of 0.16 eV. The first polarisation lies nearly perpendicular to the ab plane and the last along a, 79° apart. In between, the strongest absorption falls back to 1.8 per μm, at 5.38 eV.", "Up to 12 eV, the mean ε₂, smoothed by 0.1 eV, has peaks of 4.4 at 6.4 eV, 2.3 at 7.5 eV and 1.9 at 10.1 eV.", "The onsets share the error of HSE06's gap. In our tests on crystals other than halides to which it gave 4 to 6 eV, HSE06 missed 14 measured band gaps by 0.4 eV on average, nearly always too narrow, and 28 edges of absorption by as much, either way."]}, "run_times": {"this_property": ["HSE06 single point with band energies (76 atoms, 12 k-points, bands at 8 k-points): 94 s on 32 vCPUs (Intel Xeon).", "r²SCAN+rVV10 single point with independent-particle optics (76 atoms, 24 k-points, 369 bands, k·p interpolation between the k-points): 41 s on 16 vCPUs (AMD EPYC).", "r²SCAN+rVV10 single point with independent-particle optics (76 atoms, 24 k-points, 1 k-point for the optics, 115 empty bands): 66 s on 16 vCPUs (Intel Xeon).", "Together these used 79 vCPU-minutes."]}}